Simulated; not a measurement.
{"formula": "TiCu2Zn2", "space_group": "Immm", "property": "Bader charges", "method": {"name": "r²SCAN, with Bader's analysis of the density", "program": "our DFT code", "known_error": "In our tests on over 100 crystals, our DFT code's and VASP's mean charges of an element differed by 0.01 e in the median, and by about 0.3 e at most, in perchlorates, where our DFT code's match a calculation with all the electrons."}, "notes": ["A Bader charge is not an oxidation state: in a salt it's usually smaller, and in an alloy it also counts how the atoms share the space.", "Our own script averages the atoms' charges, and gives any maximum of the density on a bond between two like atoms of a non-metal or metalloid to those atoms.", "Electrons between the atoms, as in an electride, count as an atom's unless the density has a maximum there."], "caution": "The crystal's structure or ground state is in some doubt; see the notes after the results.", "structure": {"cell": {"a": 2.74, "b": 4.232, "c": 11.659}, "sites": [["Ti", "2a", 0, 0, 0], ["Cu", "4j", 0.5, 0, 0.2117], ["Zn", "4i", 0, 0, 0.3941]], "relaxed_in": "r²SCAN", "starting_structure": "a calculated one from the Alexandria database"}, "values": {"mean_charges_e": {"Ti": 1.17, "Cu": -0.26, "Zn": -0.33}, "mean_basin_volumes_Å3": {"Ti": 11.4, "Cu": 13.5, "Zn": 14.6}}, "ground_state": {"method": "r²SCAN", "program": "our DFT code", "energy_above_hull_meV_per_atom": 83, "magnetic_order": "antiferromagnetic", "kind_of_order_is_decided_in_this_method": false}, "notes_on_the_results": {"notes": ["The remaining notes are on the crystal's structure and ground state.", "The magnetic order is undecided, since the lowest states are too close to rank with confidence. Only some starts reach its moments, and DFT often gives such a metal moments that the real one lacks, so this one's may not be real."]}, "run_times": {"this_property": ["Our DFT code, r²SCAN single point with Bader charges (10 atoms, 648 k-points, spin-polarised): 78 s on 16 vCPUs (AMD EPYC)."]}}